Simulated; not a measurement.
{"material": "amorphous Y₅₃Hf₄₇ oxide", "family": "amorphous high-κ oxides", "design": {"base": "Y", "second": "Hf", "second_percent": 47, "third": null, "third_percent": 0, "fourth": null, "fourth_percent": 0, "nitrogen": 0}, "nominal_atomic_percent": {"Hf": 17.18, "O": 63.44, "Y": 19.38}, "method": "One cell of this glass, which learned potentials quenched from the melt and DFT then relaxed. One cell's values scatter about the glass's. Springs kept the hot anions from pairing. So fast a quench leaves more disorder than a real glass has, and the composition may really crystallise or unmix. VASP then calculated the cells in r²SCAN+rVV10 at one k-point, without spin. A cell counts as relaxed if no force is over 0.15 eV/Å. A learned potential proposes how the ions follow a strain or a field, and directions in which it slides are pinned. That can leave one cell's modulus a fifth too high. The moduli are Voigt's averages, an upper bound. Neighbours are counted within 1.32 times the cation's usual distance to its three nearest anions, and their means are over the cations. The mean bond length averages each kind of bond's median. The formation energy is from the elements' crystals and molecules, whose runs had their own cutoff and k-meshes, with no correction. The electrons' responses are plain r²SCAN's. The spectrum is of independent electrons on a finer mesh, with the empty bands raised by HSE06's shift. Tauc's line is fitted where α is 30,000 to 200,000 per cm, and no gap is given where it ends well below the cells' lowest transitions. The index is at 633 nm, from ε∞ in a finite field, with that spectrum's dispersion.", "check_against_measurements": {"summary": "Against measurements on dense films and bulk glasses of oxides and oxynitrides, this method's mean error, and its root-mean-square error in a change, were: density 1% low and 5% (45 cases); Young's modulus 18% low and 21% (29 cases); index 1% high and 3% (34 cases); dielectric constant κ 3% low and 37% (76 cases); Tauc gap 13% low and 23% (31 cases, and 1 with no value). Over amorphous materials of all sorts, they were 1% high and 2% for 50 bond lengths, and 1% high and 13% for 53 coordination numbers. No formation energy or thermal conductivity was compared.", "properties": {"density": {"bar": "met", "least_change_taken_as_resolved": "12%"}, "Young's modulus": {"bar": "missed, with an error in a change of 21% (23% among films), against a bar of 11% and 64% for predicting no change", "least_change_taken_as_resolved": "26%"}, "refractive index": {"bar": "missed, with an error in a change of 4.1% among films, against a bar of 3.5% and 19% for predicting no change", "least_change_taken_as_resolved": "7%"}, "dielectric constant κ": {"bar": "missed, with an error in a change of 37% (45% among films), against a bar of 15% and 90% for predicting no change", "least_change_taken_as_resolved": "57%"}, "Tauc gap": {"bar": "missed, with an error in a change of 23%, against a bar of 9% and 39% for predicting no change", "least_change_taken_as_resolved": "26%"}, "mean bond length": {"bar": "missed, with an error in a change of 2.7% among films, against a bar of 2% and 22% for predicting no change", "least_change_taken_as_resolved": "4%"}, "mean coordination number": {"bar": "missed, with an error in a change of 13% (15% among films), against a bar of 10% and 69% for predicting no change", "least_change_taken_as_resolved": "17%"}}}, "atoms_in_the_cell": {"Hf": 17, "O": 64, "Y": 20}, "density_g_per_cm3": 7.114, "youngs_modulus_gpa": 136.581, "mean_coordination": 6.432, "mean_bond_length_angstrom": 2.208, "formation_energy_ev_per_atom": -3.824, "bulk_modulus_gpa": 115.589, "shear_modulus_gpa": 52.408, "failures": [], "structure_from_the_learned_potential": {"cubic_cell_side_angstrom": 11.102, "positions_angstrom": {"Hf": [[9.256, 2.033, 3.021], [9.032, 3.998, 6.412], [2.071, 8.577, 7.705], [8.843, 5.518, 9.742], [2.559, 4.993, 10.394], [9.335, 8.639, 7.544], [9.377, 11.054, 10.66], [3.791, 2.877, 4.714], [7.069, 7.005, 5.967], [5.448, 7.725, 8.675], [3.695, 1.778, 8.362], [4.286, 2.302, 0.599], [5.874, 7.67, 3.122], [5.75, 5.618, 11.06], [0.381, 9.886, 2.215], [0.456, 2.599, 8.073], [6.096, 1.421, 5.963]], "O": [[1.907, 1.287, 7.662], [9.999, 10.351, 6.406], [5.393, 0.789, 7.821], [10.292, 2.058, 6.599], [10.368, 0.406, 3.658], [4.098, 3.339, 9.651], [10.401, 5.519, 5.835], [7.456, 0.021, 6.019], [4.999, 9.078, 10.138], [0.507, 5.845, 3.355], [9.039, 10.024, 8.934], [7.537, 10.219, 0.243], [4.404, 2.952, 6.804], [7.925, 1.187, 9.628], [9.624, 4.059, 10.956], [7.148, 6.173, 4.16], [10.598, 1.293, 9.482], [3.824, 5.823, 0.651], [5.752, 3.831, 0.917], [2.863, 4.628, 4.611], [1.785, 10.626, 3.523], [10.442, 8.796, 3.504], [8.23, 3.702, 2.186], [7.081, 4.389, 9.798], [9.881, 7.043, 8.922], [2.367, 2.972, 0.616], [1.241, 3.926, 6.837], [9.549, 6.593, 0.381], [6.078, 1.282, 0.466], [10.136, 9.386, 0.56], [7.143, 8.251, 7.702], [4.03, 8.409, 7.51], [4.72, 5.925, 9.334], [3.794, 0.488, 1.521], [7.479, 2.695, 6.988], [4.691, 9.196, 2.516], [7.63, 0.841, 3.355], [0.867, 0.376, 0.967], [0.047, 3.028, 2.388], [0.109, 8.108, 7.155], [4.027, 2.775, 2.726], [3.912, 0.7, 10.063], [2.451, 7.817, 4.141], [9.475, 3.361, 4.532], [8.779, 8.083, 5.653], [6.622, 6.574, 1.518], [1.873, 2.077, 4.642], [7.791, 5.43, 7.09], [4.527, 0.718, 4.878], [1.991, 6.779, 6.567], [2.081, 9.908, 6.221], [4.567, 6.127, 3.277], [1.701, 9.257, 9.58], [7.436, 9.036, 2.772], [9.867, 4.217, 8.276], [9.324, 1.426, 0.976], [1.656, 8.546, 1.308], [1.839, 6.549, 9.326], [5.395, 6.158, 6.873], [5.888, 3.146, 4.733], [1.128, 3.781, 9.551], [1.121, 5.672, 0.641], [7.158, 6.919, 10.099], [5.48, 8.169, 5.048]], "Y": [[0.459, 5.756, 7.756], [6.175, 10.901, 2.103], [0.411, 7.665, 10.697], [2.485, 6.478, 2.369], [8.723, 10.061, 4.43], [6.1, 11.032, 9.777], [3.103, 9.971, 0.065], [5.881, 4.326, 7.891], [6.278, 4.443, 3.06], [8.814, 0.8, 7.602], [3.757, 6.479, 5.454], [3.561, 9.75, 4.506], [7.701, 2.786, 0.132], [0.219, 2.507, 0.134], [10.187, 5.073, 1.832], [0.675, 4.039, 4.692], [0.689, 0.332, 5.554], [2.027, 1.523, 2.497], [8.08, 8.175, 0.731], [0.267, 7.437, 4.941]]}}, "structure_relaxed_by_dft": {"cubic_cell_side_angstrom": 11.086, "positions_angstrom": {"Hf": [[9.243, 2.027, 3.011], [9.02, 3.991, 6.399], [2.063, 8.544, 7.713], [8.823, 5.496, 9.699], [2.566, 5.007, 10.37], [9.323, 8.627, 7.538], [9.368, 11.036, 10.65], [3.785, 2.882, 4.71], [7.068, 6.999, 5.958], [5.442, 7.713, 8.655], [3.68, 1.784, 8.358], [4.288, 2.319, 0.595], [5.88, 7.664, 3.118], [5.735, 5.614, 11.033], [0.38, 9.876, 2.22], [0.453, 2.591, 8.055], [6.087, 1.417, 5.95]], "O": [[1.903, 1.27, 7.641], [9.991, 10.331, 6.404], [5.367, 0.792, 7.804], [10.268, 2.068, 6.579], [10.357, 0.399, 3.637], [4.122, 3.346, 9.638], [10.377, 5.501, 5.842], [7.447, 0.012, 6.021], [4.98, 9.067, 10.113], [0.479, 5.841, 3.35], [9.029, 10.003, 8.935], [7.527, 10.218, 0.247], [4.383, 2.945, 6.786], [7.914, 1.191, 9.614], [9.618, 4.051, 10.926], [7.166, 6.163, 4.151], [10.581, 1.291, 9.459], [3.822, 5.792, 0.671], [5.75, 3.832, 0.907], [2.848, 4.634, 4.573], [1.785, 10.61, 3.524], [10.417, 8.784, 3.498], [8.221, 3.695, 2.176], [7.064, 4.385, 9.783], [9.854, 7.028, 8.9], [2.365, 2.963, 0.614], [1.249, 3.913, 6.815], [9.522, 6.579, 0.367], [6.073, 1.285, 0.472], [10.119, 9.372, 0.571], [7.139, 8.255, 7.681], [4.023, 8.384, 7.47], [4.671, 5.933, 9.327], [3.803, 0.496, 1.529], [7.457, 2.693, 6.98], [4.675, 9.17, 2.518], [7.616, 0.846, 3.362], [0.89, 0.363, 0.951], [0.047, 3.02, 2.381], [0.118, 8.089, 7.164], [4.046, 2.789, 2.715], [3.902, 0.711, 10.055], [2.446, 7.795, 4.143], [9.451, 3.357, 4.517], [8.792, 8.056, 5.644], [6.608, 6.564, 1.507], [1.877, 2.076, 4.634], [7.792, 5.427, 7.112], [4.53, 0.719, 4.837], [1.983, 6.751, 6.556], [2.063, 9.87, 6.213], [4.576, 6.117, 3.29], [1.688, 9.245, 9.579], [7.423, 9.03, 2.765], [9.86, 4.192, 8.27], [9.325, 1.426, 0.976], [1.65, 8.528, 1.321], [1.838, 6.563, 9.302], [5.401, 6.148, 6.874], [5.881, 3.162, 4.741], [1.162, 3.771, 9.52], [1.118, 5.657, 0.628], [7.125, 6.919, 10.059], [5.497, 8.158, 5.048]], "Y": [[0.463, 5.739, 7.748], [6.131, 10.901, 2.12], [0.407, 7.65, 10.703], [2.48, 6.442, 2.388], [8.711, 10.044, 4.422], [6.086, 11.014, 9.767], [3.065, 9.979, 0.083], [5.873, 4.304, 7.871], [6.254, 4.443, 3.049], [8.805, 0.8, 7.598], [3.757, 6.471, 5.458], [3.556, 9.722, 4.514], [7.695, 2.78, 0.13], [0.225, 2.518, 0.132], [10.142, 5.067, 1.835], [0.668, 4.028, 4.679], [0.699, 0.326, 5.546], [2.04, 1.522, 2.491], [8.059, 8.167, 0.714], [0.249, 7.427, 4.941]]}}, "run_times": ["melt and quench on the learned potential PET-MAD-S 1.6 (with VASP's single points, to correct its pressure), 6 runs (96 to 104 atoms): 7,517 to 14,075 s each on 4 vCPUs (AMD EPYC).", "r²SCAN+rVV10 relaxation in VASP, 6 runs (96 to 104 atoms): 534 to 1,847 s each on 16 vCPUs (AMD EPYC).", "r²SCAN response to a field in VASP, 4 runs (101 to 104 atoms): 2,199 to 3,174 s each on 16 vCPUs (AMD EPYC).", "r²SCAN+rVV10 force constants in VASP, 4 runs (101 to 104 atoms): 855 to 1,377 s each on 16 vCPUs (AMD EPYC).", "r²SCAN+rVV10 elastic constants in VASP, 6 runs (96 to 104 atoms): 1,098 to 2,116 s each on 16 vCPUs (AMD EPYC, Intel Xeon).", "HSE06 levels in VASP, 4 runs (101 to 104 atoms): 372 to 574 s each on 16 vCPUs (AMD EPYC).", "r²SCAN optical spectrum in VASP, 4 runs (101 to 104 atoms): 702 to 1,374 s each on 16 vCPUs (AMD EPYC, Intel Xeon)."]}